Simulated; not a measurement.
{"formula": "BaSc2Pd9", "space_group": "R-3m", "property": "electric field gradients and quadrupole couplings", "method": {"name": "r²SCAN", "program": "our DFT code", "known_error": "In our tests on 74 crystals, 83 quadrupole couplings of various elements lay typically 10% from the measured ones, and within 25% four times in five, though small ones can be far off."}, "notes": ["The gradients are for atoms at rest. Vzz is the tensor's principal value of largest size. A coupling is the size of eQVzz/h, for the isotope's tabulated quadrupole moment Q (Stone, IAEA, INDC(NDS)-0833, 2021). A site's number counts its element's sites in the structure's order."], "caution": "Some of these results are doubtful; see the notes after them.", "structure": {"cell": {"a": 5.361, "c": 26.248}, "sites": [["Ba", "3a", 0, 0, 0], ["Sc", "6c", 0, 0, 0.144], ["Pd", "3b", 0, 0, 0.5], ["Pd", "6c", 0, 0, 0.3334], ["Pd", "18h", 0.1637, 0.8363, 0.2446]], "relaxed_in": "r²SCAN", "starting_structure": "a guess, made by putting other elements into a known structure and scaling its cell"}, "values": {"sites": {"Ba": {"Vzz_1e21_V_per_m2": 4.61, "asymmetry": 0.0, "isotope": "137Ba", "quadrupole_coupling_size_MHz": 26.3, "highest_NQR_line_MHz": 13.2}, "Sc": {"Vzz_1e21_V_per_m2": 0.5, "asymmetry": 0.0, "Vzz_axis": "along c", "isotope": "45Sc", "quadrupole_coupling_size_MHz": 2.66, "highest_NQR_line_MHz": 0.57}, "Pd1": {"Vzz_1e21_V_per_m2": -6.71, "asymmetry": 0.0, "isotope": "105Pd", "quadrupole_coupling_size_MHz": 107, "highest_NQR_line_MHz": 32.1}, "Pd2": {"Vzz_1e21_V_per_m2": -8.3, "asymmetry": 0.0, "isotope": "105Pd", "quadrupole_coupling_size_MHz": 132, "highest_NQR_line_MHz": 39.7}, "Pd3": {"Vzz_1e21_V_per_m2": -8.73, "asymmetry": 0.69, "isotope": "105Pd", "quadrupole_coupling_size_MHz": 139, "highest_NQR_line_MHz": 38.8}}}, "ground_state": {"method": "r²SCAN", "program": "our DFT code", "energy_above_hull_meV_per_atom": 189, "magnetic_order": "none"}, "notes_on_the_results": {"notes": ["The gradient at Pd1, Pd2 and Pd3 is what is left of large parts that cancel. In our repeats of gradients over 0.3 × 10²¹ V/m² that passed our other checks, our DFT code's and VASP's sizes differed by over a quarter at 3 of 36 sites of Pd and 12 of 55 of Pt.", "At Ba, Pd1, Pd2 and Pd3, a coarser mesh of k-points may change the gradient by up to a quarter, or by 0.04 × 10²¹ V/m² where it is small."]}, "run_times": {"this_property": ["Our DFT code, r²SCAN single point with electric field gradients (12 atoms, 864 k-points): 21 s on 16 vCPUs (AMD EPYC).", "Our DFT code, r²SCAN single point with electric field gradients (12 atoms, 500 k-points): 43 s on 4 vCPUs (Intel Xeon).", "Together these used 8.5 vCPU-minutes."]}}